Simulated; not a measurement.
{"material": "amorphous Dy₀.₆Al₀.₄O₁.₅ on 4H-SiC", "family": "amorphous insulators on GaN and silicon carbide", "design": {"channel": "4H-SiC", "host": "Dy", "guest": "Al", "share": 0.4, "nitrogen": 0}, "what": "band alignment of amorphous Dy₀.₆Al₀.₄O₁.₅ on 4H-SiC(0001)", "method": "The line-up is the mean of 10 stacks in r²SCAN, and the insulator's edges are the median of 6 vibrating cells in dielectric-dependent PBE0. All were quenched with the learned potential PET-MAD. The channel's edges are HSE06's, with spin–orbit coupling. The code is our DFT code, but for the channel's lattice and spin–orbit shift and the permittivity, which are VASP's. The interfaces are abrupt, with no interlayer. A stack has a gap if r²SCAN gives it over 0.3 eV at its one k-point. The others are averaged in, and the barriers are unsound if they are the majority. The optical permittivity is from r²SCAN in VASP.", "check_against_measurements": {"summary": "Barriers for holes were compared with 18 photoemission values from three groups, mostly of simple oxides on GaN. A change of insulator within one group's values was 0.63 eV off, against 1.03 eV for predicting no change, but among the metal oxides alone it was hardly better than predicting no change. Barriers for electrons failed the same check (1.6 eV off, no better than no change), and oxynitrides, the interface's own dipole and the other properties are unchecked.", "properties": {"barrier for holes": {"bar": "missed, with an error in a change of 0.63 eV, where 0.5 was allowed and predicting no change gives 1.03", "least_change_taken_as_resolved": "0.65 eV"}}, "failed": {"barrier for electrons": "an error in a change of 1.63 eV, against a bar of 0.50 and 1.60 for predicting no change"}}, "known_limit": "Against 12 measured cases on GaN and SiC, ten of this method's conduction edges were within about 0.8 eV, as often high as low. MgO's was about 3 eV too low, and that of an oxide of Al and Ti 1.5 eV too high. So a change in the barrier for electrons between insulators was no better than predicting none. Where our DFT code holds a lanthanide's 4f shell in the core, it uses pslibrary's PAW files with an added f projector. That projector was set by agreement with VASP, so a repeat in VASP isn't wholly independent.", "caveats": ["The learned potential treated Dy as Y. DFT has Dy with its 4f shell in the core, so the edges leave out any 4f levels.", "By our own rule, a cell is partly crystallised if its cations' strongest Bragg peak is over half a perfect crystal's. Glassy ones have 0.15 to 0.4 of it, and some lie between.", "The hybrid's gaps of these glasses can miss those of real films by about 2 eV either way. Silica's is 9.9 eV against a measured 8.9 (Afanas'ev and Stesmans, 2000), and MgO's barriers on GaN are 2.3 eV for holes and 0.1 for electrons, against a measured 1.2 and 2.8 (Supardan and colleagues, 2019)."], "percent_of_stacks_with_a_gap": 100.0, "channel_gap_ev": 3.137, "values": {"electron_barrier_ev": 0.591, "hole_barrier_ev": 2.531, "insulator_gap_ev": 6.259, "density_g_cm3": 6.412, "optical_permittivity": 3.357}, "standard_errors_of_sampling": {"electron_barrier_ev": 0.093, "hole_barrier_ev": 0.109, "insulator_gap_ev": 0.064, "density_g_cm3": 0.075, "optical_permittivity": 0.038}, "partly_crystallised_but_counted_with_the_rest": {"stacks": "0 of 10", "cells_of_the_glass": "0 of 6"}, "definitions": "The barrier for holes is the channel's valence edge less the insulator's, and that for electrons is the insulator's conduction edge less the channel's. By our own rule, the glass's valence edge passes over one filled level for every 20 anions, which in oxides usually puts it 0.2 to 0.7 eV under the highest, and with nitrogen can put it further. Its conduction edge passes over up to as many empty levels that are spread over fewer than ten atoms.", "run_times": ["r²SCAN and HSE06 on the channel's crystal in our DFT code (8 atoms): 8 s on 16 vCPUs (Intel Xeon).", "melt, quench and vibrations of the glass with PET-MAD, 6 runs (105 atoms): 849 to 992 s each on 4 vCPUs (Intel Xeon).", "r²SCAN relaxation of the glass in our DFT code, 6 runs (105 atoms): 105 to 225 s each on 16 vCPUs (AMD EPYC).", "levels of the glass in our DFT code, once with HSE06 and twice with dielectric-dependent PBE0, 6 runs (105 atoms): 198 to 584 s each on 16 vCPUs (AMD EPYC, Intel Xeon).", "melt and quench of the insulator on the channel with PET-MAD, 10 runs (280 atoms): 1,098 to 1,620 s each on 16 vCPUs (AMD EPYC).", "r²SCAN relaxation of the stack in our DFT code, 10 runs (376 atoms): 215 to 518 s each on 16 vCPUs (Intel Xeon)."]}